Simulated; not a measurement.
{"material": "amorphous Al₆₈Ba₃₂ oxide", "family": "silicate glasses and oxynitrides", "design": {"base": "Al", "second": "Ba", "second_percent": 32, "third": null, "third_percent": 0, "fourth": null, "fourth_percent": 0, "nitrogen": 0}, "nominal_atomic_percent": {"Al": 29.06, "Ba": 13.68, "O": 57.26}, "method": "One cell of this glass, which learned potentials quenched from the melt and DFT then relaxed. One cell's values scatter about the glass's. Springs kept the hot anions from pairing. So fast a quench leaves more disorder than a real glass has, and the composition may really crystallise or unmix. VASP then calculated the cells in r²SCAN+rVV10 at one k-point, without spin. A cell counts as relaxed if no force is over 0.15 eV/Å. A learned potential proposes how the ions follow a strain or a field, and directions in which it slides are pinned. That can leave one cell's modulus a fifth too high. The moduli are Voigt's averages, an upper bound. Neighbours are counted within 1.32 times the cation's usual distance to its three nearest anions, and their means are over the cations. The mean bond length averages each kind of bond's median. The formation energy is from the elements' crystals and molecules, whose runs had their own cutoff and k-meshes, with no correction. The electrons' responses are plain r²SCAN's. The spectrum is of independent electrons on a finer mesh, with the empty bands raised by HSE06's shift. Tauc's line is fitted where α is 30,000 to 200,000 per cm, and no gap is given where it ends well below the cells' lowest transitions. The index is at 633 nm, from ε∞ in a finite field, with that spectrum's dispersion.", "check_against_measurements": {"summary": "Against measurements on dense films and bulk glasses of oxides and oxynitrides, this method's mean error, and its root-mean-square error in a change, were: density 1% low and 5% (45 cases); Young's modulus 18% low and 21% (29 cases); index 1% high and 3% (34 cases); dielectric constant κ 3% low and 37% (76 cases); Tauc gap 13% low and 23% (31 cases, and 1 with no value). Over amorphous materials of all sorts, they were 1% high and 2% for 50 bond lengths, and 1% high and 13% for 53 coordination numbers. No formation energy or thermal conductivity was compared.", "properties": {"density": {"bar": "met", "least_change_taken_as_resolved": "12%"}, "Young's modulus": {"bar": "missed, with an error in a change of 21% (23% among films), against a bar of 11% and 64% for predicting no change", "least_change_taken_as_resolved": "26%"}, "refractive index": {"bar": "missed, with an error in a change of 4.1% among films, against a bar of 3.5% and 19% for predicting no change", "least_change_taken_as_resolved": "7%"}, "dielectric constant κ": {"bar": "missed, with an error in a change of 37% (45% among films), against a bar of 15% and 90% for predicting no change", "least_change_taken_as_resolved": "45%"}, "Tauc gap": {"bar": "missed, with an error in a change of 23%, against a bar of 9% and 39% for predicting no change", "least_change_taken_as_resolved": "26%"}, "mean bond length": {"bar": "missed, with an error in a change of 2.7% among films, against a bar of 2% and 22% for predicting no change", "least_change_taken_as_resolved": "4%"}, "mean coordination number": {"bar": "missed, with an error in a change of 13% (15% among films), against a bar of 10% and 69% for predicting no change", "least_change_taken_as_resolved": "17%"}}}, "atoms_in_the_cell": {"Al": 28, "Ba": 14, "O": 56}, "density_g_per_cm3": 3.934, "youngs_modulus_gpa": 66.419, "mean_coordination": 5.167, "mean_bond_length_angstrom": 2.26, "formation_energy_ev_per_atom": -3.214, "bulk_modulus_gpa": 60.967, "shear_modulus_gpa": 25.189, "failures": [], "structure_from_the_learned_potential": {"cubic_cell_side_angstrom": 11.492, "positions_angstrom": {"Al": [[5.305, 1.713, 10.596], [9.948, 11.009, 11.428], [1.293, 5.333, 1.09], [10.825, 7.482, 5.958], [9.897, 8.244, 1.048], [5.052, 9.818, 2.914], [3.57, 6.147, 7.311], [5.572, 7.624, 8.913], [10.762, 6.105, 3.725], [2.815, 0.618, 10.271], [6.139, 9.952, 7.071], [8.995, 1.575, 2.24], [1.164, 5.586, 6.806], [8.556, 4.167, 5.271], [8.336, 6.518, 10.259], [10.02, 1.511, 5.178], [10.007, 5.362, 7.908], [7.282, 11.357, 9.966], [6.12, 2.994, 2.006], [3.285, 10.877, 5.334], [4.432, 8.427, 5.531], [3.344, 2.83, 1.108], [7.516, 10.346, 1.386], [11.067, 3.482, 3.233], [4.917, 9.921, 11.208], [3.973, 1.284, 3.589], [0.606, 11.452, 9.548], [0.24, 10.572, 6.585]], "Ba": [[7.765, 5.816, 2.293], [0.948, 7.97, 10.072], [2.201, 3.899, 9.614], [7.198, 6.937, 6.013], [9.109, 9.696, 4.107], [6.739, 0.896, 5.22], [9.946, 3.258, 10.976], [9.143, 9.306, 8.17], [6.616, 4.15, 8.897], [1.651, 2.188, 6.497], [1.046, 0.488, 1.615], [4.416, 4.48, 4.42], [1.75, 8.376, 3.059], [4.561, 6.505, 0.593]], "O": [[9.579, 7.1, 4.773], [0.051, 4.512, 7.643], [9.176, 5.167, 9.429], [1.912, 6.98, 0.961], [7.842, 2.809, 1.828], [11.171, 9.141, 5.743], [10.861, 9.717, 0.735], [5.044, 2.362, 0.733], [3.732, 11.002, 3.432], [4.465, 0.081, 10.526], [1.824, 10.677, 10.625], [6.583, 10.692, 2.81], [4.444, 9.358, 1.314], [8.338, 8.82, 1.666], [4.495, 2.769, 9.507], [7.323, 7.313, 8.98], [2.449, 1.819, 0.004], [10.565, 2.393, 1.934], [4.726, 6.055, 8.645], [9.76, 4.564, 3.897], [2.716, 4.659, 6.681], [7.007, 4.726, 4.696], [9.148, 0.81, 3.794], [1.996, 6.768, 7.862], [0.355, 4.795, 11.225], [5.512, 2.083, 3.381], [9.615, 7.495, 10.983], [10.639, 7.302, 2.376], [11.048, 0.713, 10.779], [2.876, 9.086, 5.172], [5.269, 8.398, 3.942], [7.001, 1.581, 10.197], [2.854, 4.463, 0.865], [5.567, 4.647, 2.161], [7.576, 9.668, 6.105], [6.67, 10.786, 8.461], [5.332, 8.414, 7.336], [1.748, 1.196, 8.958], [4.914, 10.437, 5.939], [0.491, 4.935, 2.721], [8.902, 10.759, 10.104], [8.736, 5.02, 6.781], [10.474, 0.259, 6.265], [8.709, 2.511, 5.757], [4.324, 6.658, 5.816], [11.413, 2.429, 4.566], [4.803, 8.5, 10.201], [0.119, 10.29, 8.357], [8.835, 0.122, 1.203], [0.489, 6.298, 5.243], [7.174, 5.702, 11.273], [6.603, 10.463, 11.384], [10.504, 7.049, 7.61], [3.748, 1.277, 5.306], [2.834, 2.214, 2.668], [1.703, 11.242, 5.988]]}}, "structure_relaxed_by_dft": {"cubic_cell_side_angstrom": 11.469, "positions_angstrom": {"Al": [[5.301, 1.722, 10.574], [9.928, 10.984, 11.428], [1.267, 5.318, 1.08], [10.802, 7.475, 5.959], [9.888, 8.229, 1.038], [5.055, 9.778, 2.914], [3.567, 6.122, 7.302], [5.559, 7.611, 8.897], [10.767, 6.107, 3.724], [2.805, 0.611, 10.271], [6.095, 9.926, 7.059], [8.99, 1.555, 2.268], [1.167, 5.553, 6.783], [8.535, 4.156, 5.257], [8.338, 6.519, 10.238], [10.028, 1.512, 5.194], [9.991, 5.338, 7.897], [7.266, 11.329, 9.949], [6.132, 3.003, 2.001], [3.264, 10.833, 5.273], [4.403, 8.393, 5.469], [3.356, 2.85, 1.101], [7.495, 10.324, 1.381], [11.054, 3.49, 3.237], [4.892, 9.9, 11.191], [3.987, 1.289, 3.561], [0.597, 11.42, 9.567], [0.242, 10.554, 6.628]], "Ba": [[7.747, 5.856, 2.315], [0.903, 7.942, 9.97], [2.142, 3.878, 9.614], [7.172, 6.921, 6.0], [9.074, 9.646, 4.092], [6.732, 0.873, 5.213], [9.819, 3.235, 10.993], [9.105, 9.287, 8.145], [6.608, 4.158, 8.893], [1.67, 2.154, 6.496], [1.022, 0.564, 1.647], [4.389, 4.472, 4.385], [1.729, 8.55, 2.759], [4.563, 6.459, 0.529]], "O": [[9.562, 7.097, 4.761], [0.055, 4.487, 7.634], [9.154, 5.155, 9.415], [1.882, 6.966, 0.89], [7.85, 2.797, 1.832], [11.076, 9.155, 5.796], [10.855, 9.712, 0.784], [5.051, 2.372, 0.734], [3.739, 10.992, 3.374], [4.459, 0.09, 10.526], [1.819, 10.655, 10.651], [6.573, 10.676, 2.808], [4.433, 9.3, 1.319], [8.318, 8.792, 1.643], [4.492, 2.788, 9.494], [7.308, 7.298, 8.967], [2.455, 1.826, 0.014], [10.548, 2.387, 1.949], [4.719, 6.038, 8.645], [9.748, 4.566, 3.898], [2.721, 4.63, 6.678], [6.981, 4.713, 4.693], [9.176, 0.775, 3.813], [1.991, 6.744, 7.841], [0.303, 4.74, 11.229], [5.526, 2.094, 3.378], [9.625, 7.513, 10.927], [10.622, 7.283, 2.359], [11.021, 0.718, 10.789], [2.869, 9.041, 4.973], [5.352, 8.368, 3.944], [7.0, 1.578, 10.182], [2.838, 4.472, 0.838], [5.557, 4.652, 2.142], [7.545, 9.665, 6.095], [6.635, 10.779, 8.44], [5.317, 8.377, 7.32], [1.738, 1.174, 8.957], [4.861, 10.364, 5.913], [0.505, 4.937, 2.723], [8.884, 10.72, 10.102], [8.717, 5.001, 6.772], [10.523, 0.337, 6.342], [8.691, 2.5, 5.727], [4.312, 6.636, 5.804], [11.412, 2.425, 4.56], [4.787, 8.492, 10.173], [0.115, 10.235, 8.393], [8.811, 0.118, 1.216], [0.474, 6.274, 5.25], [7.195, 5.7, 11.273], [6.581, 10.432, 11.363], [10.481, 7.029, 7.612], [3.745, 1.241, 5.276], [2.849, 2.251, 2.669], [1.734, 11.154, 6.038]]}}, "run_times": ["melt and quench on the learned potential PET-MAD-S 1.6 (with VASP's single points, to correct its pressure), 6 runs (98 to 103 atoms): 4,924 to 9,856 s each on 4 vCPUs (AMD EPYC).", "r²SCAN+rVV10 relaxation in VASP, 6 runs (98 to 103 atoms): 265 to 1,758 s each on 16 vCPUs (AMD EPYC, Intel Xeon).", "r²SCAN response to a field in VASP, 4 runs (103 atoms): 890 to 1,700 s each on 16 vCPUs (AMD EPYC, Intel Xeon).", "r²SCAN+rVV10 force constants in VASP, 4 runs (103 atoms): 509 to 1,014 s each on 16 vCPUs (AMD EPYC, Intel Xeon).", "r²SCAN+rVV10 elastic constants in VASP, 6 runs (98 to 103 atoms): 784 to 1,134 s each on 16 vCPUs (AMD EPYC, Intel Xeon).", "HSE06 levels in VASP, 4 runs (103 atoms): 227 to 502 s each on 16 vCPUs (AMD EPYC).", "r²SCAN optical spectrum in VASP, 4 runs (103 atoms): 512 to 1,144 s each on 16 vCPUs (AMD EPYC)."]}